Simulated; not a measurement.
{"formula": "TiO2", "space_group": "P2_1/c", "property": "point defect", "of": {"defect": "O vacancy", "site": ["O", "4e", 0.4365, 0.1777, 0.6477]}, "method": {"name": "HSE06 supercell at one k-point, with the atoms held where r²SCAN left them after a search in PBEsol, and corrected for its size", "program": "VASP 6.6.1, with our DFT code for the band gap and the permittivities, and pydefect 0.10.1 for the correction", "known_error": "Seven anion vacancies' levels were 0.5 eV from measured ones on average."}, "notes": ["In such a compound of Ti, HSE06's gap may be too wide as well as too narrow, and the levels' depths err with it.", "The remaining notes are on the crystal's structure and ground state.", "The gap in r²SCAN is typically 20 to 30% too narrow, by our tests."], "caution": "Some of these results are doubtful; see the notes after them.", "structure": {"cell": {"a": 4.804, "b": 4.866, "c": 5.04, "beta": 99.87}, "sites": [["Ti", "4e", 0.223, 0.0545, 0.2855], ["O", "4e", 0.0537, 0.742, 0.5366], ["O", "4e", 0.4365, 0.1777, 0.6477]], "relaxed_in": "r²SCAN", "starting_structure": "a calculated one from the Materials Project"}, "values": {"host_band_gap_eV": 3.84, "stable_charges": [2, 1, 0], "further_charges_may_be_stable": true, "transition_levels": [{"charges": "+2/+1", "above_valence_band_eV": 3.08, "below_conduction_band_eV": 0.75}, {"charges": "+1/0", "above_valence_band_eV": null, "below_conduction_band_eV": null}]}, "ground_state": {"method": "r²SCAN", "program": "our DFT code", "energy_above_hull_meV_per_atom": 41, "magnetic_order": "none"}, "notes_on_the_results": {"notes": ["Charges from +2 to 0 were calculated, in a supercell of 96 atoms whose images lie 10.1 Å apart. There, at one mean-value k-point, away from Γ, VASP relaxed six defect structures with PBEsol, and then, with r²SCAN, the best at each charge that the defect held. A relaxation stops, often at its first step in the second functional, once it is predicted to gain under 4 meV more in the first or 8 meV in the second, and that gain is counted. One that runs out of steps may have up to 50 meV left. The size correction (after Kumagai and Oba) uses a static permittivity of 21 to 30 by axis. Of two sites it is on the one that is lowest at a charge of +2, by 0.20 eV in PBEsol. Its other charges were started only there, and on another site its levels may differ.", "VASP then ran HSE06 on three of the defect's structures and on the perfect cell, with the atoms held. Those are the states that were stable in r²SCAN or might become so, and the hybrid hasn't tested any other charge. The valence-band top is the perfect cell's highest level, moved by r²SCAN's step from its k-point to the true top, and the gap of 3.8 eV is HSE06's by our DFT code.", "A carrier is widely spread in the hybrid. In so small a cell its exchange with itself and the size correction then make its level too deep, so that isn't settled.", "As the Fermi level rises through the gap, the defect's charge goes from +2 to +1, then 0. (+2/+1) lies 3.08 eV above the valence-band top and 0.75 eV below the conduction-band bottom. (+1/0) isn't settled, and came out 3.71 eV above the valence-band top and 0.13 eV below the conduction-band bottom. No negative state was found to be stable in the gap.", "Counting from the valence-band top, the study from r²SCAN's energies, in the same gap, has (+2/+1) at 2.88 eV; (+1/0) not settled.", "At a charge of +2, its 3 nearest Ti (at first 1.86 to 2.03 Å away) move about 0.2 Å outwards. At a charge of +1, with one unpaired electron and 61% of the atoms' spin on two Ti, its 3 nearest Ti (at first 1.86 to 2.03 Å away) move about 0.15 Å outwards. At a charge of 0, its 3 nearest Ti (at first 1.86 to 2.03 Å away) move about 0.15 Å outwards.", "At a charge of 0 a carrier has a wide orbital, which in so small a cell gains up to 0.14 eV too much by exchange with itself, so it may be bound that much less.", "No run was made at a negative charge, since the search stops where PBEsol shows no level of the defect's own for more electrons, so such a state isn't ruled out.", "The remaining notes are on the crystal's structure and ground state.", "The crystal lies 41 meV per atom above another structure of this formula, a measured one (COD 7206075) in space group I4_1/amd.", "Another structure of this formula, a measured one (COD 9001681) in space group P4_2/mnm, lies 27 meV per atom below the crystal."]}, "run_times": {"this_property": ["Our DFT code, r²SCAN single point (12 atoms, 90 k-points): 7 s on 4 vCPUs (AMD EPYC).", "Our DFT code, HSE06 single point with band energies (12 atoms, 90 k-points, bands at 5 k-points): 59 s on 16 vCPUs (AMD EPYC).", "Our DFT code, r²SCAN single point with band energies (12 atoms, 160 k-points, bands at 4 k-points): 10 s on 4 vCPUs (AMD EPYC).", "Our DFT code, r²SCAN DFPT Γ-point phonons, permittivity and Born charges with their ground state (12 atoms, 126 k-points, further k-points of its own for the field's response): 22 s on 16 vCPUs (AMD EPYC).", "pydefect, finite-size charge corrections, 8 runs: 2 to 3 s each on 4 vCPUs, summing to 17 s.", "Its runs, timed or not, include those on the perfect crystal, and the semilocal search for the defect's structures."]}}